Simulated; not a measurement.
{"formula": "Rb2PdBr2Cl2", "space_group": "Cmmm", "property": "Bader charges", "method": {"name": "r²SCAN+rVV10, with Bader's analysis of the density", "program": "our DFT code", "known_error": "In our tests on over 100 crystals, our DFT code's and VASP's mean charges of an element differed by 0.01 e in the median, and by about 0.3 e at most, in perchlorates, where our DFT code's match a calculation with all the electrons."}, "notes": ["A Bader charge is not an oxidation state: in a salt it's usually smaller, and in an alloy it also counts how the atoms share the space.", "Our own script averages the atoms' charges, and gives any maximum of the density on a bond between two like atoms of a non-metal or metalloid to those atoms.", "The remaining notes are on the crystal's structure and ground state.", "In our tests on compounds of Rh, Ir, Pd, Pt or Au with oxygen or a halogen, the gap in r²SCAN+rVV10 was typically 30 to 50% narrower than HSE06's, which may itself be too wide."], "values": {"mean_charges_e": {"Rb": 0.86, "Pd": 0.54, "Br": -0.52, "Cl": -0.6}, "mean_basin_volumes_Å3": {"Rb": 27.2, "Pd": 23.2, "Br": 38.2, "Cl": 31.3}}, "structure": {"cell": {"a": 9.804, "b": 10.857, "c": 4.365}, "sites": [["Rb", "4e", 0.25, 0.25, 0], ["Pd", "2c", 0.5, 0, 0.5], ["Br", "4h", 0.249, 0, 0.5], ["Cl", "4j", 0, 0.2865, 0.5]], "relaxed_in": "r²SCAN+rVV10", "starting_structure": "a calculated one, made by putting other elements into a structure from the Materials Project or the Crystallography Open Database and relaxing it with the learned potential PET-OMat"}, "ground_state": {"method": "r²SCAN+rVV10", "program": "our DFT code", "energy_above_hull_meV_per_atom": 0, "magnetic_order": "none"}, "notes_on_the_results": {"notes": ["The basins leave out 7% of the cell, where the density is under 0.001 electrons per bohr³."]}, "run_times": {"this_property": ["Our DFT code, r²SCAN+rVV10 single point with Bader charges (7 atoms, 168 k-points): 25 s on 4 vCPUs (Intel Xeon)."]}}